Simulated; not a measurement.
{"series": "Wet etching by H₂O₂, as an oxidant, with 3 further water molecules: Si–H, with H or OH on the centre", "what_changes": "the number of OH groups on the centre", "about": "These values are gathered from the members' own records, and the series may have further members that aren't given here. A pair of members is compared in the methods that have both. The methods disagree on it if two put it in opposite orders, each by more than any stated margin, and it's otherwise too close to tell if one is within that margin. Signs are counted likewise. A percentage is null where the mean size is within the margin. Agreement between methods doesn't show that they're right.", "quantities": [{"quantity": "the free-energy barrier at 25 °C, in kJ/mol, as the largest rise from the separate reactants, their complex or an intermediate", "methods_and_checks": ["Each cluster is a free molecule, whose name gives the bond that breaks after a dash, or as atoms 1 and 2 of its SMILES, and one step's rate isn't a film's etch rate. The functionals' values are def2-TZVPD single points by PySCF 2.15.1, in SMD water unless another continuum is named, on B3LYP-D4's structures, which a learned potential proposed, and with B3LYP-D4's vibrations. Any CCSD(T) is Psi4 1.11's DLPNO, with MP2's correction to the basis limit and ωB97M-V's solvation. The separate reactants are the cluster alone, and the etchant with its waters, each at 1 mol/L but for water, which is pure. Every method's barrier is along the path whose top is the lowest found by ωB97M-V, though it may start from a minimum beside that path, and every method's highest free energy is on that same path, which needn't be the lowest by the other methods. These calculations missed their check against measurements. ωB97M-V's barriers are 13 kJ/mol (17%) off on average for molecules in water, and order 49 of 53 clearly different pairs rightly, but its differences are about as far off as the measured ones are large. Against films' etch rates it's 27 kJ/mol (30%) off for Si, Ge and their compounds, and 44 (54%) too low for metals' oxides. It orders only 24 of 35 clear pairs of films rightly, and wrongly makes nitride faster than silica in dilute HF, and Ge slower than Si in H₂O₂.", "In our oxidations by peroxides, ωB97M-V is on average 14 kJ/mol (about 12% of the barrier) above CCSD(T) at 100 highest saddles whose O–O is over 1.7 Å, by up to 49, but on average level with it at 292 shorter ones. So a barrier with a long O–O is probably too high, and its choice between two mechanisms with unlike O–O lengths is unreliable.", "The products' complex is the lowest oxidised form that was found, which may lie further steps beyond the last saddle."], "members": [{"member": "SiH₃–H", "note": "Oxidation in one step.", "ωB97M-V": 141.4, "PBE0-D3(BJ)": 127.7, "r²SCAN-D4": 99.3, "LC-ωPBE-D3(BJ)": 159.8, "CCSD(T)": 144.5, "ωB97M-V in C-PCM": 143.1}, {"member": "SiH₂(OH)–H", "note": "Oxidation in several steps.", "ωB97M-V": 116.4, "PBE0-D3(BJ)": 97.4, "r²SCAN-D4": 70.3, "LC-ωPBE-D3(BJ)": 127.3, "CCSD(T)": 119.8, "ωB97M-V in C-PCM": 113.2}, {"member": "SiH(OH)₂–H", "note": "Oxidation in one step.", "ωB97M-V": 115.8, "PBE0-D3(BJ)": 108.7, "LC-ωPBE-D3(BJ)": 131.8, "CCSD(T)": 121.0, "ωB97M-V in C-PCM": 127.4}, {"member": "Si(OH)₃–H", "note": "Oxidation in several steps.", "ωB97M-V": 128.3, "PBE0-D3(BJ)": 104.2, "r²SCAN-D4": 65.4, "LC-ωPBE-D3(BJ)": 145.6, "CCSD(T)": 126.2, "ωB97M-V in C-PCM": 129.9}]}, {"quantity": "the path's highest free energy above the separate reactants at 25 °C, in kJ/mol", "methods_and_checks": ["Each cluster is a free molecule, whose name gives the bond that breaks after a dash, or as atoms 1 and 2 of its SMILES, and one step's rate isn't a film's etch rate. The functionals' values are def2-TZVPD single points by PySCF 2.15.1, in SMD water unless another continuum is named, on B3LYP-D4's structures, which a learned potential proposed, and with B3LYP-D4's vibrations. Any CCSD(T) is Psi4 1.11's DLPNO, with MP2's correction to the basis limit and ωB97M-V's solvation. The separate reactants are the cluster alone, and the etchant with its waters, each at 1 mol/L but for water, which is pure. Every method's barrier is along the path whose top is the lowest found by ωB97M-V, though it may start from a minimum beside that path, and every method's highest free energy is on that same path, which needn't be the lowest by the other methods. These calculations missed their check against measurements. ωB97M-V's barriers are 13 kJ/mol (17%) off on average for molecules in water, and order 49 of 53 clearly different pairs rightly, but its differences are about as far off as the measured ones are large. Against films' etch rates it's 27 kJ/mol (30%) off for Si, Ge and their compounds, and 44 (54%) too low for metals' oxides. It orders only 24 of 35 clear pairs of films rightly, and wrongly makes nitride faster than silica in dilute HF, and Ge slower than Si in H₂O₂.", "In our oxidations by peroxides, ωB97M-V is on average 14 kJ/mol (about 12% of the barrier) above CCSD(T) at 100 highest saddles whose O–O is over 1.7 Å, by up to 49, but on average level with it at 292 shorter ones. So a barrier with a long O–O is probably too high, and its choice between two mechanisms with unlike O–O lengths is unreliable.", "The products' complex is the lowest oxidised form that was found, which may lie further steps beyond the last saddle."], "members": [{"member": "SiH₃–H", "ωB97M-V": 141.4, "PBE0-D3(BJ)": 127.7, "r²SCAN-D4": 99.3, "LC-ωPBE-D3(BJ)": 159.8, "CCSD(T)": 144.5, "ωB97M-V in C-PCM": 143.1}, {"member": "SiH₂(OH)–H", "ωB97M-V": 116.4, "PBE0-D3(BJ)": 97.4, "r²SCAN-D4": 70.3, "LC-ωPBE-D3(BJ)": 127.3, "CCSD(T)": 119.8, "ωB97M-V in C-PCM": 113.2}, {"member": "SiH(OH)₂–H", "ωB97M-V": 115.8, "PBE0-D3(BJ)": 108.7, "LC-ωPBE-D3(BJ)": 131.8, "CCSD(T)": 121.0, "ωB97M-V in C-PCM": 127.4}, {"member": "Si(OH)₃–H", "ωB97M-V": 128.3, "PBE0-D3(BJ)": 104.2, "r²SCAN-D4": 65.4, "LC-ωPBE-D3(BJ)": 145.6, "CCSD(T)": 126.2, "ωB97M-V in C-PCM": 129.9}]}, {"quantity": "the free energy of the whole reaction with the neutral reagent, between separate molecules with no explicit water at 25 °C, in kJ/mol", "methods_and_checks": ["Each cluster is a free molecule, whose name gives the bond that breaks after a dash, or as atoms 1 and 2 of its SMILES, and one step's rate isn't a film's etch rate. The functionals' values are def2-TZVPD single points by PySCF 2.15.1, in SMD water unless another continuum is named, on B3LYP-D4's structures, which a learned potential proposed, and with B3LYP-D4's vibrations. Any CCSD(T) is Psi4 1.11's DLPNO, with MP2's correction to the basis limit and ωB97M-V's solvation. The separate reactants are the cluster alone, and the etchant with its waters, each at 1 mol/L but for water, which is pure.", "Against eight measured equilibria, ωB97M-V's net reactions are 28 kJ/mol (109%) too favourable for the four in which HF replaces a borate's OH, and 6 (47%) off on average for the rest."], "members": [{"member": "SiH₃–H", "ωB97M-V": -412.6, "PBE0-D3(BJ)": -406.2, "r²SCAN-D4": -408.1, "LC-ωPBE-D3(BJ)": -413.0, "CCSD(T)": -425.0, "ωB97M-V in C-PCM": -410.1}, {"member": "SiH₂(OH)–H", "ωB97M-V": -441.7, "PBE0-D3(BJ)": -435.2, "r²SCAN-D4": -438.2, "LC-ωPBE-D3(BJ)": -441.7, "CCSD(T)": -453.6, "ωB97M-V in C-PCM": -439.1}, {"member": "SiH(OH)₂–H", "ωB97M-V": -448.9, "PBE0-D3(BJ)": -442.6, "r²SCAN-D4": -446.3, "LC-ωPBE-D3(BJ)": -449.0, "CCSD(T)": -460.8, "ωB97M-V in C-PCM": -446.6}, {"member": "Si(OH)₃–H", "ωB97M-V": -445.9, "PBE0-D3(BJ)": -440.1, "r²SCAN-D4": -444.7, "LC-ωPBE-D3(BJ)": -446.7, "CCSD(T)": -458.0, "ωB97M-V in C-PCM": -443.3}], "agreement": {"margin": 4.0, "all methods": {"on_each_member's_sign": {"agree": 4, "disagree": 0}, "on_each_pair's_order": {"agree": 5, "disagree": 0, "too_close_to_tell": 1}}, "PBE0-D3(BJ) against ωB97M-V": {"on_each_member's_sign": {"agree": 4, "disagree": 0}, "on_each_pair's_order": {"agree": 5, "disagree": 0, "too_close_to_tell": 1}, "mean_difference": 6.25, "mean_absolute_difference_as_percent_of_the_mean_size": 1.4, "mean_absolute_difference_in_changes_between_members_as_percent_of_their_mean_size": 1.9}, "r²SCAN-D4 against ωB97M-V": {"on_each_member's_sign": {"agree": 4, "disagree": 0}, "on_each_pair's_order": {"agree": 5, "disagree": 0, "too_close_to_tell": 1}, "mean_difference": 2.95, "mean_absolute_difference_as_percent_of_the_mean_size": 0.7, "mean_absolute_difference_in_changes_between_members_as_percent_of_their_mean_size": 9.5}, "LC-ωPBE-D3(BJ) against ωB97M-V": {"on_each_member's_sign": {"agree": 4, "disagree": 0}, "on_each_pair's_order": {"agree": 5, "disagree": 0, "too_close_to_tell": 1}, "mean_difference": -0.325, "mean_absolute_difference_as_percent_of_the_mean_size": 0.1, "mean_absolute_difference_in_changes_between_members_as_percent_of_their_mean_size": 2.4}, "CCSD(T) against ωB97M-V": {"on_each_member's_sign": {"agree": 4, "disagree": 0}, "on_each_pair's_order": {"agree": 5, "disagree": 0, "too_close_to_tell": 1}, "mean_difference": -12.1, "mean_absolute_difference_as_percent_of_the_mean_size": 2.8, "mean_absolute_difference_in_changes_between_members_as_percent_of_their_mean_size": 1.5}, "ωB97M-V in C-PCM against ωB97M-V": {"on_each_member's_sign": {"agree": 4, "disagree": 0}, "on_each_pair's_order": {"agree": 5, "disagree": 0, "too_close_to_tell": 1}, "mean_difference": 2.5, "mean_absolute_difference_as_percent_of_the_mean_size": 0.6, "mean_absolute_difference_in_changes_between_members_as_percent_of_their_mean_size": 0.9}}}]}